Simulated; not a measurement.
{"material": "amorphous P₀.₆Zr₀.₄O₂.₃ on monolayer WS₂", "family": "amorphous insulators on monolayer channels", "design": {"channel": "WS2", "host": "P", "guest": "Zr", "share": 0.4, "nitrogen": 0}, "what": "one periodic stack of amorphous P₀.₆Zr₀.₄O₂.₃ and monolayer WS₂, with two interfaces", "formula": "W12Zr15H8O89P22S24", "method": "A stack is periodic, with one perfect trigonal prismatic sheet of 12 formula units between the two faces of a film of the insulator. The film was melted and quenched alone by the learned potential PET-MAD, with every mass set to 25 u, and four hydrogens on each face, which extra anions balance (two H₂O in an oxide). Restraints kept it within 21 Å, the anions apart, and each hydrogen on an anion near its face. That potential, with D3's dispersion, laid the sheet on the film and set the stack's height. Then r²SCAN+rVV10 relaxed its atoms for up to about eight steps at Γ, and r²SCAN at one other k-point lined up the sheet and the film's middle by the potentials at their atoms. The insulator's edges are medians over 6 cells of the glass alone, which PET-MAD quenched and r²SCAN relaxed. They are from PBE0 with 1/ε∞ of exact exchange, in one snapshot of PET-MAD's zero-point and 300 K vibrations. The sheet is cut from the 2H crystal, as r²SCAN+rVV10 relaxes that. Its edges are the free sheet's in HSE06, each moved as spin–orbit coupling moves r²SCAN's. The code is our DFT code, but for the crystal, the spin–orbit shifts and the glass's ε∞, which are VASP's.", "check_against_measurements": {"summary": "This method failed its check, against 20 barriers for holes by photoemission on MoS₂ and WS₂ of one or more layers. A change of insulator was 1.31 eV off (root mean square), where 0.5 was allowed and predicting no change gives 1.28. The values were 1.0 eV off, and the worst, one each of TiO₂ and ZnO, 2.5 eV. Three changes of channel on silica were 0.95 eV off, against 0.57. Six conduction edges by internal photoemission were from 0.4 eV too low to 1.4 eV too high. These figures are from before hydrogen was tethered to the anions in the melt. The channel's gap, which the barrier for electrons subtracts, is unchecked, as are the density, the permittivity and the bonds.", "properties": {}}, "caveats": ["The barriers rest on the dipoles of the film's faces, which the potential and the assumed amount of hydrogen set, and the standard errors leave that out. The potential feels no long-range field, and nothing keeps a film unpolarised. So a stack's barriers are for the film's middle, between faces whose own can differ by 2 eV. An insulator that is grown on a sheet may meet it quite differently, and its screening of the sheet's gap isn't included.", "A stack has a gap if r²SCAN gives it over 0.3 eV at its one k-point. The others are averaged in, and the mean is unsound if they are the majority.", "By our own rule, a cell is partly crystallised if its cations' strongest Bragg peak is over half a perfect crystal's. Glassy ones have 0.15 to 0.4 of it, and some lie between.", "The hybrid's gaps of these glasses can miss those of real films by about 2 eV either way. Silica's is 9.9 eV against a measured 8.9 (Afanas'ev and Stesmans, 2000).", "The quick quench leaves defects in some films, such as molecules of water, or silicon with under four anions."], "this_stack": {"electron_barrier_ev": 1.707, "hole_barrier_ev": 3.781, "r2scan_gap_at_one_k_point_ev": 2.477}, "mean_of_all_stacks": {"electron_barrier_ev": 1.381, "hole_barrier_ev": 4.11, "percent_with_a_gap": 100.0}, "partly_crystallised": false, "strongest_bragg_peak_of_the_cations": 0.236, "closest_pair_across_without_hydrogen": {"atoms": "S–O", "angstrom": 3.03}, "hydrogens_on_no_anion": 0, "oxygens_with_two_or_more_hydrogens": 1, "quench_ps": 15.0, "structure_from_learned_potential": {"lattice_angstrom": [[10.97, 0.0, 0.0], [-5.485, 9.5, 0.0], [0.0, 0.0, 28.037]], "sites_fractional": [["W", 0.178, 0.6927, 0.0615], ["S", 0.8436, 0.3598, 0.0048], ["S", 0.8427, 0.3575, 0.1161], ["W", 0.3429, 0.0249, 0.0603], ["S", 0.012, 0.6937, 0.0067], ["S", 0.0104, 0.6921, 0.1172], ["W", 0.1764, 0.1922, 0.0605], ["S", 0.8438, 0.858, 0.0053], ["S", 0.8434, 0.86, 0.117], ["W", 0.3437, 0.5256, 0.0607], ["S", 0.0094, 0.1914, 0.0046], ["S", 0.0095, 0.192, 0.1162], ["W", 0.5107, 0.8591, 0.0608], ["S", 0.1772, 0.5267, 0.0051], ["S", 0.1766, 0.5248, 0.1165], ["W", 0.5102, 0.36, 0.0598], ["S", 0.1754, 0.0242, 0.0051], ["S", 0.1778, 0.0264, 0.1165], ["W", 0.6771, 0.6927, 0.0615], ["S", 0.3432, 0.3591, 0.0045], ["S", 0.344, 0.3587, 0.1159], ["W", 0.843, 0.025, 0.0605], ["S", 0.5112, 0.6924, 0.0053], ["S", 0.5095, 0.6924, 0.1169], ["W", 0.677, 0.1917, 0.0599], ["S", 0.3434, 0.8583, 0.0051], ["S", 0.3448, 0.8608, 0.1166], ["W", 0.8439, 0.5256, 0.0612], ["S", 0.51, 0.192, 0.0042], ["S", 0.5093, 0.1933, 0.1144], ["W", 0.0099, 0.8591, 0.0616], ["S", 0.6791, 0.5283, 0.0057], ["S", 0.676, 0.5242, 0.1166], ["W", 0.01, 0.3585, 0.0604], ["S", 0.6769, 0.0248, 0.0044], ["S", 0.6773, 0.0268, 0.1161], ["O", 0.4793, 0.5974, 0.7193], ["O", 0.8622, 0.1409, 0.3601], ["O", 0.7894, 0.4489, 0.8367], ["O", 0.4029, 0.3069, 0.6425], ["P", 0.5313, 0.1848, 0.7289], ["O", 0.0724, 0.5852, 0.6642], ["O", 0.4768, 0.7966, 0.7684], ["O", 0.4259, 0.5657, 0.6225], ["P", 0.4523, 0.9458, 0.4295], ["P", 0.5557, 0.3588, 0.6486], ["Zr", 0.571, 0.2695, 0.8502], ["O", 0.7655, 0.001, 0.8835], ["P", 0.6257, 0.5923, 0.8216], ["Zr", 0.1815, 0.9812, 0.4538], ["O", 0.2596, 0.1729, 0.4958], ["O", 0.8903, 0.4476, 0.3846], ["O", 0.8031, 0.9411, 0.5099], ["O", 0.3429, 0.3803, 0.4094], ["O", 0.2751, 0.3742, 0.5417], ["O", 0.3114, 0.6352, 0.8339], ["O", 0.563, 0.3841, 0.403], ["O", 0.8658, 0.3878, 0.6268], ["O", 0.707, 0.0627, 0.8002], ["O", 0.7325, 0.1541, 0.581], ["O", 0.2121, 0.7223, 0.3246], ["Zr", 0.0315, 0.7063, 0.5128], ["Zr", 0.6446, 0.1823, 0.2765], ["O", 0.5664, 0.2285, 0.7807], ["O", 0.0902, 0.0686, 0.7119], ["O", 0.3958, 0.2687, 0.3326], ["O", 0.3749, 0.0976, 0.7211], ["P", 0.1931, 0.2123, 0.535], ["O", 0.1435, 0.9174, 0.8846], ["O", 0.075, 0.7633, 0.4413], ["O", 0.6299, 0.1335, 0.8725], ["O", 0.1188, 0.2822, 0.672], ["P", 0.2759, 0.6469, 0.4595], ["O", 0.7035, 0.3864, 0.2788], ["P", 0.7181, 0.4045, 0.4958], ["O", 0.752, 0.3866, 0.5509], ["Zr", 0.7817, 0.2307, 0.4056], ["Zr", 0.2586, 0.3727, 0.6158], ["O", 0.115, 0.8996, 0.3643], ["O", 0.34, 0.5573, 0.4728], ["P", 0.2168, 0.733, 0.672], ["Zr", 0.7244, 0.4524, 0.3441], ["P", 0.7387, 0.2856, 0.5918], ["O", 0.6157, 0.567, 0.3317], ["P", 0.0148, 0.1509, 0.6988], ["O", 0.6084, 0.1541, 0.2074], ["O", 0.3667, 0.1368, 0.8643], ["O", 0.9583, 0.8048, 0.7595], ["O", 0.6173, 0.1202, 0.7109], ["O", 0.6532, 0.4136, 0.9082], ["P", 0.7515, 0.7889, 0.5331], ["O", 0.6169, 0.6855, 0.5083], ["O", 0.4157, 0.7932, 0.4469], ["O", 0.198, 0.6633, 0.5014], ["P", 0.8229, 0.0876, 0.3085], ["O", 0.7395, 0.6417, 0.8627], ["O", 0.6558, 0.2305, 0.3539], ["O", 0.911, 0.6101, 0.9103], ["Zr", 0.0662, 0.6675, 0.3761], ["O", 0.5671, 0.6941, 0.8295], ["O", 0.0136, 0.6045, 0.5789], ["O", 0.6093, 0.0297, 0.4262], ["O", 0.7729, 0.879, 0.7608], ["O", 0.9528, 0.1858, 0.7434], ["O", 0.587, 0.3323, 0.7017], ["Zr", 0.3034, 0.0429, 0.3352], ["O", 0.4178, 0.7624, 0.2444], ["O", 0.14, 0.907, 0.5187], ["O", 0.8658, 0.7527, 0.5323], ["O", 0.3005, 0.6736, 0.7045], ["O", 0.7154, 0.8018, 0.586], ["O", 0.5135, 0.8809, 0.8514], ["O", 0.8477, 0.2121, 0.2761], ["O", 0.5223, 0.44, 0.8252], ["O", 0.3871, 0.9282, 0.3791], ["O", 0.2702, 0.9255, 0.807], ["Zr", 0.9466, 0.859, 0.3137], ["O", 0.6079, 0.6579, 0.4132], ["P", 0.8133, 0.7719, 0.7447], ["O", 0.5863, 0.417, 0.4995], ["O", 0.379, 0.9938, 0.4638], ["O", 0.7803, 0.7347, 0.693], ["Zr", 0.6173, 0.6845, 0.6426], ["O", 0.1792, 0.1631, 0.5866], ["P", 0.7805, 0.5249, 0.8804], ["O", 0.7697, 0.8206, 0.3529], ["Zr", 0.7447, 0.0368, 0.7309], ["O", 0.8736, 0.0522, 0.6729], ["O", 0.1128, 0.4454, 0.601], ["O", 0.9071, 0.0204, 0.2917], ["P", 0.4549, 0.7185, 0.7179], ["O", 0.155, 0.0619, 0.8111], ["O", 0.6018, 0.2646, 0.6196], ["O", 0.5055, 0.7195, 0.3449], ["O", 0.9994, 0.005, 0.4501], ["P", 0.2351, 0.0112, 0.8422], ["O", 0.034, 0.1636, 0.5202], ["O", 0.5699, 0.8361, 0.6867], ["P", 0.4079, 0.3005, 0.3866], ["O", 0.8481, 0.539, 0.4812], ["Zr", 0.4969, 0.5165, 0.4612], ["O", 0.7066, 0.6286, 0.7738], ["O", 0.6579, 0.9929, 0.3042], ["O", 0.1859, 0.595, 0.4151], ["O", 0.1761, 0.8105, 0.7073], ["O", 0.4322, 0.0191, 0.291], ["O", 0.8997, 0.6555, 0.3383], ["P", 0.6242, 0.6913, 0.3588], ["O", 0.292, 0.7986, 0.6282], ["P", 0.9281, 0.0648, 0.4804], ["O", 0.6508, 0.5119, 0.6368], ["Zr", 0.4186, 0.8219, 0.3095], ["O", 0.1602, 0.6729, 0.8998], ["O", 0.3272, 0.1439, 0.4044], ["P", 0.6743, 0.0287, 0.8534], ["O", 0.878, 0.1523, 0.4565], ["P", 0.4545, 0.7444, 0.8223], ["P", 0.024, 0.5082, 0.6141], ["O", 0.8994, 0.7701, 0.2509], ["O", 0.7022, 0.281, 0.4679], ["Zr", 0.1682, 0.9632, 0.7471], ["O", 0.1541, 0.0177, 0.285], ["H", 0.4856, 0.7866, 0.2195], ["H", 0.8669, 0.6715, 0.2473], ["H", 0.1621, 0.0693, 0.2566], ["H", 0.6167, 0.2241, 0.1852], ["H", 0.2082, 0.655, 0.873], ["H", 0.1648, 0.8438, 0.8936], ["H", 0.1846, 0.6397, 0.9284], ["H", 0.0087, 0.6243, 0.9015]]}, "structure_after_r2scan": {"lattice_angstrom": [[10.97, 0.0, 0.0], [-5.485, 9.5, 0.0], [0.0, 0.0, 28.037]], "sites_fractional": [["W", 0.2008, 0.7417, 0.06], ["S", 0.867, 0.4081, 0.003], ["S", 0.8662, 0.4068, 0.1151], ["W", 0.3659, 0.074, 0.0592], ["S", 0.0348, 0.7424, 0.0043], ["S", 0.0332, 0.7408, 0.1158], ["W", 0.2002, 0.2414, 0.0591], ["S", 0.8674, 0.9072, 0.0033], ["S", 0.8666, 0.9087, 0.1156], ["W", 0.3672, 0.5746, 0.0592], ["S", 0.0334, 0.2409, 0.0029], ["S", 0.0331, 0.2408, 0.115], ["W", 0.5339, 0.9085, 0.0591], ["S", 0.2004, 0.5751, 0.0037], ["S", 0.2, 0.5736, 0.1154], ["W", 0.5337, 0.4094, 0.0584], ["S", 0.1992, 0.074, 0.0034], ["S", 0.2003, 0.0753, 0.1155], ["W", 0.7008, 0.742, 0.0595], ["S", 0.3663, 0.4082, 0.0027], ["S", 0.3674, 0.408, 0.1149], ["W", 0.8668, 0.0742, 0.0588], ["S", 0.5341, 0.7415, 0.0033], ["S", 0.5334, 0.7416, 0.1153], ["W", 0.7004, 0.2408, 0.0586], ["S", 0.3665, 0.9076, 0.0033], ["S", 0.3679, 0.909, 0.1156], ["W", 0.8669, 0.5744, 0.0594], ["S", 0.5321, 0.2401, 0.0029], ["S", 0.5334, 0.2431, 0.1136], ["W", 0.0334, 0.9082, 0.0599], ["S", 0.7019, 0.5773, 0.0034], ["S", 0.6999, 0.5742, 0.1152], ["W", 0.033, 0.4073, 0.0591], ["S", 0.7002, 0.074, 0.0026], ["S", 0.7011, 0.0748, 0.1147], ["O", 0.4605, 0.5776, 0.7267], ["O", 0.8552, 0.1227, 0.3568], ["O", 0.7883, 0.4477, 0.8354], ["O", 0.3975, 0.3009, 0.6445], ["P", 0.5259, 0.1787, 0.7313], ["O", 0.0642, 0.5802, 0.6669], ["O", 0.4728, 0.7909, 0.77], ["O", 0.424, 0.5588, 0.6254], ["P", 0.4492, 0.9271, 0.4291], ["P", 0.5505, 0.352, 0.6496], ["Zr", 0.5732, 0.2673, 0.8527], ["O", 0.7686, 0.9976, 0.8831], ["P", 0.6199, 0.5852, 0.8238], ["Zr", 0.1883, 0.9714, 0.4608], ["O", 0.2556, 0.1612, 0.5018], ["O", 0.8797, 0.4266, 0.3842], ["O", 0.7937, 0.9216, 0.5058], ["O", 0.3316, 0.3561, 0.4081], ["O", 0.2566, 0.3618, 0.5442], ["O", 0.3083, 0.6343, 0.8366], ["O", 0.5506, 0.3586, 0.4039], ["O", 0.8578, 0.3817, 0.6297], ["O", 0.7042, 0.0581, 0.8008], ["O", 0.7266, 0.1374, 0.591], ["O", 0.2021, 0.7056, 0.3254], ["Zr", 0.0323, 0.6888, 0.5125], ["Zr", 0.6321, 0.1603, 0.275], ["O", 0.5659, 0.2261, 0.7825], ["O", 0.0809, 0.0577, 0.713], ["O", 0.3883, 0.2431, 0.3325], ["O", 0.3686, 0.0935, 0.7246], ["P", 0.1812, 0.1995, 0.5388], ["O", 0.1363, 0.9304, 0.8871], ["O", 0.078, 0.7589, 0.442], ["O", 0.6326, 0.1308, 0.8738], ["O", 0.1094, 0.2711, 0.6733], ["P", 0.2719, 0.6278, 0.4588], ["O", 0.6969, 0.3661, 0.278], ["P", 0.7178, 0.3832, 0.4951], ["O", 0.7521, 0.3618, 0.5503], ["Zr", 0.7753, 0.2103, 0.4033], ["Zr", 0.252, 0.3669, 0.6178], ["O", 0.099, 0.8739, 0.3605], ["O", 0.3351, 0.5359, 0.4706], ["P", 0.2119, 0.7252, 0.6746], ["Zr", 0.7136, 0.4298, 0.343], ["P", 0.7327, 0.2717, 0.5951], ["O", 0.6, 0.5388, 0.3305], ["P", 0.0049, 0.1388, 0.6995], ["O", 0.5795, 0.1309, 0.2079], ["O", 0.367, 0.1364, 0.8639], ["O", 0.9504, 0.7958, 0.7611], ["O", 0.6058, 0.1073, 0.7132], ["O", 0.6628, 0.4142, 0.9092], ["P", 0.748, 0.7699, 0.5285], ["O", 0.6102, 0.6642, 0.5062], ["O", 0.4115, 0.7738, 0.4462], ["O", 0.197, 0.6448, 0.5018], ["P", 0.8105, 0.0638, 0.306], ["O", 0.7381, 0.6386, 0.8632], ["O", 0.6459, 0.2087, 0.353], ["O", 0.9185, 0.6139, 0.9074], ["Zr", 0.0561, 0.6512, 0.3765], ["O", 0.562, 0.6877, 0.8313], ["O", 0.0065, 0.5955, 0.5806], ["O", 0.6061, 0.0069, 0.4239], ["O", 0.764, 0.868, 0.7625], ["O", 0.9422, 0.1743, 0.7437], ["O", 0.5838, 0.3236, 0.7023], ["Zr", 0.2889, 0.0163, 0.3346], ["O", 0.4039, 0.7413, 0.2446], ["O", 0.146, 0.8873, 0.5238], ["O", 0.8656, 0.7392, 0.5244], ["O", 0.2925, 0.6634, 0.7073], ["O", 0.7191, 0.7836, 0.5823], ["O", 0.5143, 0.8786, 0.8526], ["O", 0.8321, 0.1852, 0.2724], ["O", 0.5172, 0.4332, 0.8288], ["O", 0.3772, 0.9089, 0.38], ["O", 0.2566, 0.9174, 0.8103], ["Zr", 0.9348, 0.8339, 0.3102], ["O", 0.6008, 0.6353, 0.4113], ["P", 0.8046, 0.7609, 0.7462], ["O", 0.5899, 0.4026, 0.4996], ["O", 0.3853, 0.9814, 0.4653], ["O", 0.7705, 0.7238, 0.6945], ["Zr", 0.6187, 0.6819, 0.6405], ["O", 0.1695, 0.1547, 0.5907], ["P", 0.7859, 0.5252, 0.8797], ["O", 0.7562, 0.7947, 0.3489], ["Zr", 0.7346, 0.0237, 0.732], ["O", 0.8639, 0.0374, 0.6739], ["O", 0.1061, 0.4392, 0.6051], ["O", 0.894, 0.996, 0.289], ["P", 0.4456, 0.7025, 0.7208], ["O", 0.1534, 0.0649, 0.8111], ["O", 0.594, 0.2584, 0.6192], ["O", 0.4916, 0.693, 0.3439], ["O", 0.0047, 0.9908, 0.4524], ["P", 0.2299, 0.0136, 0.8438], ["O", 0.0216, 0.1415, 0.5226], ["O", 0.5612, 0.816, 0.6885], ["P", 0.3962, 0.2749, 0.3863], ["O", 0.8517, 0.5148, 0.4811], ["Zr", 0.4925, 0.4937, 0.459], ["O", 0.6982, 0.6185, 0.7755], ["O", 0.6457, 0.9693, 0.3038], ["O", 0.1772, 0.5791, 0.4155], ["O", 0.1743, 0.8047, 0.7102], ["O", 0.4213, 0.9966, 0.2917], ["O", 0.887, 0.6326, 0.3382], ["P", 0.6116, 0.6658, 0.3565], ["O", 0.289, 0.7893, 0.6311], ["P", 0.9257, 0.0479, 0.4797], ["O", 0.6467, 0.5052, 0.6381], ["Zr", 0.4075, 0.7999, 0.3094], ["O", 0.1669, 0.6953, 0.8999], ["O", 0.3121, 0.1189, 0.4045], ["P", 0.6754, 0.0257, 0.8543], ["O", 0.8797, 0.1358, 0.4537], ["P", 0.4517, 0.7409, 0.8243], ["P", 0.0158, 0.5013, 0.6169], ["O", 0.8839, 0.739, 0.2488], ["O", 0.6957, 0.2581, 0.4668], ["Zr", 0.1611, 0.9561, 0.749], ["O", 0.1456, 0.9907, 0.2815], ["H", 0.4635, 0.7668, 0.217], ["H", 0.8545, 0.6415, 0.2429], ["H", 0.1602, 0.0323, 0.2505], ["H", 0.5764, 0.1883, 0.1827], ["H", 0.2104, 0.6685, 0.874], ["H", 0.1563, 0.8582, 0.8992], ["H", 0.1941, 0.6697, 0.9297], ["H", 0.0226, 0.6364, 0.8998]]}, "definitions": "The barrier for holes is the channel's valence edge less the insulator's, and that for electrons is the insulator's conduction edge less the channel's. By our own rule, the glass's valence edge passes over one filled level for every 20 anions, which in oxides usually puts it 0.2 to 0.7 eV under the highest, and with nitrogen can put it further. Its conduction edge passes over up to as many empty levels that are spread over fewer than ten atoms.", "run_times": ["r²SCAN and HSE06 on the channel in our DFT code, 2 runs (3 to 12 atoms): 22 to 28 s each on 16 vCPUs (AMD EPYC, Intel Xeon).", "melt, quench and vibrations of the glass with PET-MAD, 6 runs (99 atoms): 1,820 to 2,513 s each on 4 vCPUs (AMD EPYC).", "r²SCAN relaxation of the glass in our DFT code, 6 runs (99 atoms): 142 to 941 s each on 16 vCPUs (AMD EPYC, Intel Xeon).", "levels of the glass in our DFT code, once with HSE06 and twice with dielectric-dependent PBE0, 6 runs (99 atoms): 174 to 318 s each on 16 vCPUs (AMD EPYC).", "melt and quench of the film with PET-MAD, 16 runs (134 atoms): 1,453 to 2,413 s each on 4 vCPUs (AMD EPYC, Intel Xeon).", "relaxation of the sheet on the film with PET-MAD and D3, 16 runs (170 atoms): 520 to 1,025 s each on 4 vCPUs (AMD EPYC).", "r²SCAN+rVV10 relaxation of the stack in our DFT code, 16 runs (170 atoms): 60 to 242 s each on 16 vCPUs (AMD EPYC, Intel Xeon)."]}